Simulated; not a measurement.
{"formula": "MnPt3", "space_group": "I4/mmm", "property": "magnetic moments under pressure", "method": {"name": "r²SCAN, from cells of slightly less and more volume with the shape and atoms relaxed, at 0 K", "program": "dft", "known_error": "In our tests of r²SCAN on three strongly magnetic metals, the net moment's fall with pressure was within 12% of the measured one in two of them, but three times too small in YFe₂, and in 29 crystals whose d ln m/d ln V was 1 or more, another meta-GGA found no magnetic order in half, and typically differed by a factor of two in the rest."}, "notes": ["The values leave out spin–orbit coupling.", "The remaining notes are on the crystal's structure and ground state.", "r²SCAN can give a metal moments that are too large, or that the real one lacks, and can choose the wrong order."], "values": {"log_moment_slope_with_log_volume": 0.42, "hydrostatic_bulk_modulus_GPa": 223}, "structure": {"cell": {"a": 3.916, "c": 15.664}, "sites": [["Mn", "4e", 0, 0, 0.1251], ["Pt", "4c", 0, 0.5, 0], ["Pt", "4d", 0, 0.5, 0.25], ["Pt", "4e", 0, 0, 0.3758]], "relaxed_in": "r²SCAN", "starting_structure": "a calculated one from the Alexandria database"}, "ground_state": {"method": "r²SCAN", "program": "dft", "energy_above_hull_meV_per_atom": 22, "magnetic_order": "antiferromagnetic"}, "notes_on_the_results": {"notes": ["With 2% less and more volume (steps of 0.02 in ln V), and the shape and atoms relaxed, in the same magnetic order, the pressure changes by +4.69 and −4.23 GPa, which is a bulk modulus of 223 GPa. Each 1% of volume changes a by 0.34% and c by 0.33%.", "The integral of the spin density's size, which is 1.27 μB per atom, changes by −0.85% when squeezed and by +0.83% when stretched, so d ln m/d ln V is 0.42.", "The remaining notes are on the crystal's structure and ground state.", "The crystal lies 22 meV per atom above another structure of this formula, a measured one (COD 1523341) in space group Pm-3m."]}, "run_times": {"this_property": ["r²SCAN relaxation in a fixed cell, 7 runs (16 atoms, 392 k-points, spin-polarised): from 16 s (1 step) to 44 s (3 steps) on 16 vCPUs, summing to 3.2 min."]}}